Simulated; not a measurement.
{"formula": "RbCoFeF6", "space_group": "P-1", "property": "a calculation that gave no result", "of": {"calculation": "magnetocrystalline anisotropy", "settings": {"functional": "r2SCAN", "self-consistent": false}}, "method": {"name": "magnetocrystalline anisotropy, for the crystal as relaxed in r²SCAN+U (U = 2.3 eV on Co and 2.5 eV on Fe)", "program": "dft"}, "notes": ["The remaining notes are on the crystal's structure and ground state.", "The crystal's structure is within 0.1 Å of space group C2/m.", "In our tests on five chlorides and bromides, the gap in r²SCAN with a U was up to 1.5 eV too narrow. We have tested no fluoride, whose gap may be several eV too narrow.", "r²SCAN+U can choose the wrong magnetic order, or give one to a crystal that really has none.", "With a U, an order of the d orbitals can distort a crystal far more than it really does."], "structure": {"cell": {"a": 7.242, "b": 7.356, "c": 7.365, "alpha": 90.67, "beta": 119.38, "gamma": 119.47}, "sites": [["Rb", "2i", 0.2406, 0.6385, 0.345], ["Co", "1a", 0, 0, 0], ["Co", "1d", 0.5, 0, 0], ["Fe", "1b", 0, 0, 0.5], ["Fe", "1e", 0.5, 0.5, 0], ["F", "2i", 0.1408, 0.0727, 0.3279], ["F", "2i", 0.2409, 0.9265, 0.6689], ["F", "2i", 0.2422, 0.9146, 0.0697], ["F", "2i", 0.25, 0.3109, 0.6894], ["F", "2i", 0.2599, 0.3316, 0.0744], ["F", "2i", 0.3587, 0.6714, 0.9266]], "relaxed_in": "r²SCAN+U (U = 2.3 eV on Co and 2.5 eV on Fe)", "starting_structure": "a calculated one from the Alexandria database"}, "ground_state": {"method": "r²SCAN+U", "program": "dft", "energy_above_hull_meV_per_atom": 12, "magnetic_order": "ferrimagnetic"}, "notes_on_the_results": {"notes": ["The anisotropy is not settled, since the spins' response to spin–orbit coupling comes out unstable. An unstable response may be the method's fault, or the calculated collinear order may be no minimum.", "The remaining notes are on the crystal's structure and ground state.", "The crystal's relaxation began in space group Imma with 18 atoms in the primitive cell, and didn't keep that symmetry.", "Its opposed Co and Fe moments are equal, as in an antiferromagnet, and it counts as ferrimagnetic only because no symmetry relates their sites."]}, "run_times": {"this_calculation": ["r²SCAN single point with force-theorem magnetic anisotropy, stopped by an error, 3 runs (18 atoms, 36 k-points, spin-polarised): 82 s to 3.5 min each on 16 vCPUs (Intel Xeon), summing to 6.9 min."]}}